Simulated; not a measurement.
{"formula": "Pb", "space_group": "Fm-3m", "property": "the elastic constants, and the bulk, shear and Young's moduli", "method": {"name": "small strains, starting from the crystal as relaxed in BEEF-vdW", "program": "VASP 6.6.1", "run_in": "BEEF-vdW", "as_run": ["VASP strained the relaxed crystal, in BEEF-vdW."], "in_general": "The cell is strained slightly along each independent direction, its atoms are relaxed, and the elastic constants are read from the stresses, in the ground state's own method and magnetic order. The moduli are Hill's means for a dense polycrystal at 0 K. They say how a perfect crystal gives at first, and nothing of when it yields or breaks. Our DFT code, VASP or ABINIT gives the forces and stresses, and our own scripts fit the constants to them. Outside our DFT code they also relax the atoms, and they correct VASP's stress for its cutoff."}, "notes": ["VASP strained the relaxed crystal, in BEEF-vdW."], "structure": {"cell": {"a": 5.105}, "sites": [["Pb", "4a", 0, 0, 0]], "relaxed_in": "BEEF-vdW", "starting_structure": "a measured one from the Crystallography Open Database"}, "values": {"bulk_modulus_in_GPa": 36, "shear_modulus_in_GPa": 11, "Young's_modulus_in_GPa": 30}, "notes_on_the_results": {"notes": ["Elastic constants in GPa (atoms relaxed under strains of about 2%): C₁₁ = 43.8, C₁₂ = 32.0, C₄₄ = 16.8.", "A polycrystal, by Hill's mean: bulk modulus 36.0 GPa, shear modulus 11.0 GPa, Young's modulus 30.0 GPa, Poisson's ratio 0.36."]}, "run_times": {"this_calculation": ["The learned potential PET-OMat, finite-difference Hessian to precondition DFT's relaxation, 2 runs (1 atom): 1 s each on 4 vCPUs (AMD EPYC).", "VASP, BEEF-vdW relaxation in a fixed cell for the elastic constants, 2 runs (1 atom, 23×23×23 k-mesh, 1 step): 77 to 79 s each on 16 vCPUs (AMD EPYC).", "Together these used 42 vCPU-minutes."]}}